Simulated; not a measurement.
{"formula": "Ag3SbTe3", "space_group": "R-3", "property": "orbital make-up of the electronic states", "method": {"name": "r²SCAN+rVV10, with Löwdin's projections of the states", "program": "our DFT code", "known_error": "In our tests on 61 crystals, our DFT code and VASP agreed within 0.05 eV on a centre and 1 point on a share nine times in ten, but another choice of orbitals often changes a share by 10 to 60% of itself, and typically moves a centre by 0.1 eV, or by 0.3 for an early metal's d and 0.7 for a metal's p."}, "notes": ["Our DFT code projects the states on free atoms' orbitals, made orthogonal by Löwdin's method, and our own script averages over energy, so counts and shares are approximate.", "A shell's centre is the mean energy of the middle 80% of its filled states, over all its element's atoms, and its marks are the means around their 10% and 90% points. Its count includes its share of the bonds, so a formally empty shell has one too.", "Energies are from the valence-band top, and states are counted down to −12 eV, or −17 for Sb 5s, Sb 5p, Te 5s and Te 5p. A shell may have gaps between its marks, so its centre is a mean and needn't be a level. Weight in a distant band can pull a mark far out, and the centre too.", "The shares of the highest filled and the lowest empty state are means over any states that are degenerate with them. Those within 0.3 eV can differ, since a flatter band nearby can outweigh that state.", "The rest of the states lies in shells that aren't named, such as most elements' outer s, or in no orbital, as between the atoms. Most metals' empty p shells aren't projected on, so their neighbours' counts and shares take in part of that weight.", "These states are calculated without spin–orbit coupling, which would split Sb 5p and Te 5p.", "The remaining notes are on the crystal's structure and ground state.", "r²SCAN+rVV10 puts Cu's and Ag's filled d levels too high, so such a compound's gap is typically 0.6 to 1.1 eV too narrow, and can close."], "values": {"filled_shells": {"Ag 4d": {"electrons_per_atom": 9.9, "centre_eV": -4.41, "lower_mark_eV": -5.3, "upper_mark_eV": -3.0}, "Sb 5s": {"electrons_per_atom": 1.9, "centre_eV": -8.96, "lower_mark_eV": -12.5, "upper_mark_eV": -2.2}, "Sb 5p": {"electrons_per_atom": 2.7, "centre_eV": null, "lower_mark_eV": null, "upper_mark_eV": -1.6}, "Te 5s": {"electrons_per_atom": 1.9, "centre_eV": -11.37, "lower_mark_eV": -12.4, "upper_mark_eV": -6.5}, "Te 5p": {"electrons_per_atom": 4.5, "centre_eV": -2.85, "lower_mark_eV": -5.7, "upper_mark_eV": -0.7}}, "shares_within_0.3_eV_of_the_valence_band_top_percent": {"Te 5p": 71, "Ag 4d": 12, "Sb 5s": 10, "Sb 5p": 2, "the rest": 5}, "shares_within_0.3_eV_of_the_conduction_band_bottom_percent": {"Sb 5p": 42, "Te 5p": 22, "Te 5s": 8, "Ag 4d": 3, "the rest": 25}, "shares_of_the_highest_filled_state_percent": {"Te 5p": 73, "Ag 4d": 13, "Sb 5s": 10, "Sb 5p": 1, "the rest": 3}, "shares_of_the_lowest_empty_state_percent": {"Sb 5p": 42, "Te 5p": 16, "Te 5s": 13, "Ag 4d": 4, "the rest": 25}}, "structure": {"cell": {"a": 7.657, "c": 22.46}, "sites": [["Ag", "18f", 0.0087, 0.3643, 0.3655], ["Sb", "6c", 0, 0, 0.1686], ["Te", "18f", 0.0008, 0.68, 0.4273]], "relaxed_in": "r²SCAN+rVV10", "starting_structure": "a calculated one from the Alexandria database"}, "ground_state": {"method": "r²SCAN+rVV10", "program": "our DFT code", "energy_above_hull_meV_per_atom": 36, "magnetic_order": "none"}, "notes_on_the_results": {"notes": ["Part of Sb 5p lies far down, among the s bands, which pull its lower mark down to −9.4 eV, and can pull its centre too, which comes out at −4.06 eV, so neither is given as a value."]}, "run_times": {"this_property": ["Our DFT code, r²SCAN+rVV10 single point with density of states (14 atoms, 5×5×5 k-mesh, 9×9×9 k-mesh for the density of states): 37 s on 16 vCPUs (AMD EPYC)."]}}